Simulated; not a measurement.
{"step": "CH3C(CH)OH* → CH3C(C)OH* + H*", "face": "Ru(0001)", "about": "Part of a network of reactions for the thermal atomic layer deposition of Ru on itself. The slab was cut from the crystal at rev-vdW-DF2's lattice (a = 2.711, c = 4.276 Å), and is 6.4 Å thick, with its lowest 50% of atoms held. In rev-vdW-DF2's tests of this slab with Cl, CO and an adatom, a finer k-mesh than the energies' moved an energy of adsorption by up to 0.01 eV (0.5%), a wider cell (where the site was the same) by 0.01 eV (0.6%), and more held layers by 0.07 eV (3.3%), where the percentages are of those energies' mean size.", "method": "Plane-wave PAW DFT in our DFT code. rev-vdW-DF2 made the structures and vibrations, from starts that learned potentials proposed, and r²SCAN+rVV10, optB88-vdW and RPBE are single points on those structures. optB88-vdW is close kin to rev-vdW-DF2, so their agreement shows little, and RPBE has no dispersion, so it binds large fragments too weakly. A star marks what is adsorbed. Each fragment is alone in its cell on a clean face, where a film that grows is crowded and rough. Energies are electronic, with no zero-point energy unless they say so. The slab is Ru64, with its lowest 32 atoms held, in a cell of 1.02 nm² by 25 Å, with a dipole correction. Its k-mesh is 2×2 shifted for structures and 3×3 shifted for energies, which are extrapolated from a Gaussian smearing of 0.2 eV. Each energy had a search for lower electronic states. rev-vdW-DF2's also tested for a magnet, and the other methods have spin only where it found one. Wavenumbers are with the slab held still, so by the reduced mass the stretch of a bond to one of its atoms is too low, by up to about half where that atom is much the lighter. Reactants and products are each at their lowest found, and apart, from runs that aren't among those timed here. Atoms count as bonded within 1.22 times the sum of their covalent radii plus 0.1 Å, and hollows of different stacking aren't told apart.", "search": "The learned potential PET-MAD began 18 scans and 40 guesses with the bonds half made, and refined the lowest, which it also tried at 24 other places. Another learned potential climbed from 32 copies of the lowest tops. DFT tried 3 of the lowest paths, and a lower one may exist. Moves between sites and conformers are taken to be faster than the step. One calculator jumped between all these structures, which is the likely cause of any warning on its trajectory's energy.", "known_errors": ["Against 15 barriers of small molecules on Ru, Rh, Ir and NiAl, derived from measurements (three are those of functionals that match molecular beams, one of them RPBE), the mean absolute error was 0.41 eV (46% of the mean size) in rev-vdW-DF2, 0.50 (55%) in r²SCAN+rVV10, 0.35 (39%) in optB88-vdW and 0.16 (18%) in RPBE. On average rev-vdW-DF2 put the 7 from the gas 0.56 eV (77%) too low, the 5 splittings on the surface 0.29 eV (31%) too low and the 3 recombinations 0.28 eV (22%) too high. In rev-vdW-DF2, 29 differences between them of over 0.2 eV (0.87 on average) were 58% off, and 86% had the right sign. So rev-vdW-DF2 missed our pass mark (0.2 eV and 25%, with differences under 50% off and 85% right in sign). RPBE met it. Trends between faces are barely tested. No measured case had a halogen, a precursor or a large ligand, or was on Mo or a silicide.", "A random 162 steps were searched again on PET-MAD alone, about three times as hard and from another seed. In rev-vdW-DF2 its top was over 0.1 eV lower (about 14% of a typical barrier) in 24, and that much higher in 11. Only 10 of the lower ones were converged saddles that lead to the products, and those were at most 0.5 eV lower.", "As a test of the program alone, VASP made r²SCAN+rVV10 single points on the same structures for 1099 steps of smaller fragments without spin. Its barriers differed from our DFT code's by a mean 0.004 eV (0.6% of their mean size), and by at most 0.03."], "outcome": "The top is a saddle that was converged on DFT's forces, with a negative curvature along its mode. DFT relaxations from its two sides gave the structures before and after it. Those could stop at 0.05 eV/Å, so either may be a shelf and no true minimum.", "top_above_the_reactants_eV": {"rev-vdW-DF2": 0.23, "r²SCAN+rVV10": 0.28, "optB88-vdW": 0.24, "RPBE": 0.06, "range": "0.22 eV, 109% of their mean size (0.05 eV without RPBE)"}, "reaction_energy_eV": {"rev-vdW-DF2": -0.46, "r²SCAN+rVV10": -0.44, "optB88-vdW": -0.45, "RPBE": -0.64, "range": "0.20 eV, 40% of their mean size (0.02 eV without RPBE)", "signs": "agree"}, "rates": {"about": "By transition-state theory, at kT/h over the highest in free energy of the top and the two sides, with no tunnelling, diffusion or count of equivalent paths. Where two fragments meet, a constant is per site, and is to be multiplied by both coverages. The adsorbate's atoms vibrate harmonically on a rigid slab, with imaginary modes and those under 50 cm⁻¹ raised to that, which understates the entropy of what is loosely bound.", "°C": [200, 300, 400], "forward": {"rev-vdW-DF2_zero_point_change_to_the_top_eV": -0.11, "rev-vdW-DF2_prefactor_over_the_top_at_300_°C_per_s": "3.9e+13", "log10_rate_constant_per_s": {"rev-vdW-DF2": [12.3, 12.6, 12.8], "r²SCAN+rVV10": [11.7, 12.1, 12.4], "optB88-vdW": [12.1, 12.4, 12.6], "RPBE": [13.0, 13.1, 13.1], "range": [1.3, 1.0, 0.7], "range_without_RPBE": [0.6, 0.5, 0.4]}}, "backward": {"rev-vdW-DF2_zero_point_change_to_the_top_eV": -0.02, "rev-vdW-DF2_prefactor_over_the_top_at_300_°C_per_s": "6.8e+12", "log10_rate_constant_per_s": {"rev-vdW-DF2": [5.7, 7.0, 7.9], "r²SCAN+rVV10": [5.3, 6.7, 7.7], "optB88-vdW": [5.6, 6.9, 7.8], "RPBE": [4.5, 5.9, 6.9], "range": [1.2, 1.1, 1.0], "range_without_RPBE": [0.4, 0.3, 0.2]}}}, "in_rev-vdW-DF2": {"apart": {"CH3C(CH)OH*": "C to 3 Ru; C to 1 Ru; O to 1 Ru", "CH3C(C)OH*": "C to 3 Ru", "H*": "H to 3 Ru"}, "along_the_path": {"before": {"eV_against_the_top_on_the_structures_mesh": -0.11, "parting_C1–H2_Å": 1.2, "bonded": "C to 3 Ru; H to 1 Ru; C to 1 Ru"}, "top": {"eV_against_the_top_on_the_structures_mesh": 0.0, "parting_C1–H2_Å": 1.51, "bonded": "C to 3 Ru; H to 1 Ru"}, "after": {"eV_against_the_top_on_the_structures_mesh": -0.67, "parting_C1–H2_Å": 3.13, "bonded": "C to 3 Ru; H to 3 Ru"}}, "at_the_top": {"bonds_to_the_slab_Å": {"C1–Ru(s)": [2.04, 2.06, 2.13], "H2–Ru(s)": [1.67]}, "own_bonds_Å": {"C1–C3": 1.41, "C3–C4": 1.5, "C4–H5": 1.1, "C4–H6": 1.1, "C4–H7": 1.1, "C3–O8": 1.35, "O8–H9": 0.99}, "bader_charge_e": -0.34, "bader_charges_e": {"C1": -0.46, "H2": -0.03, "C3": 0.54, "C4": 0.04, "H5": 0.04, "H6": 0.04, "H7": 0.02, "O8": -1.07, "H9": 0.53}, "work_function_eV": {"clean": 5.3, "with_it": 4.87}, "d_band_centre_of_the_bonded_atoms_when_clean_eV": -1.46, "largest_move_of_a_slab_atom_Å": 0.1, "wavenumbers_cm-1": "746i 59 82 133 187 224 278 369 441 465 534 603 625 877 988 996 1171 1277 1351 1391 1409 1452 1837 2932 3000 3035 3280", "structure_Å": "C1 0.00 0.00 1.38; H2 1.27 -0.74 1.73; C3 -0.16 0.87 2.47; C4 0.93 1.38 3.36; H5 0.90 0.84 4.32; H6 0.78 2.45 3.57; H7 1.92 1.24 2.89; O8 -1.38 1.10 3.00; H9 -2.05 0.64 2.43; Ru(s) 1.41 -0.73 0.06; Ru(s) 0.02 1.67 0.06; Ru(s) -1.39 -0.75 0.08"}}, "run_times": ["a search for a fragment's poses with the learned potential PET-MAD (73 atoms): 157 s on 16 vCPUs (AMD EPYC).", "a search for a step's saddles with the learned potential PET-MAD (73 atoms): 669 s on 16 vCPUs (AMD EPYC).", "rev-vdW-DF2 search for a saddle and its ends in our DFT code, with the learned potential PET-MAD choosing the steps, 2 runs (73 atoms): 447 to 635 s each on 16 vCPUs (AMD EPYC).", "rev-vdW-DF2 relaxation of a slab in our DFT code (64 atoms): 29 s on 16 vCPUs (AMD EPYC).", "rev-vdW-DF2 single point on a slab in our DFT code, with a search for lower electronic states, 3 runs (64 to 73 atoms): 18 to 371 s each on 16 vCPUs (AMD EPYC).", "r²SCAN+rVV10 single point on a slab in our DFT code, with a search for lower electronic states, 2 runs (64 to 73 atoms): 115 to 206 s each on 16 vCPUs (AMD EPYC).", "optB88-vdW single point on a slab in our DFT code, with a search for lower electronic states, 2 runs (64 to 73 atoms): 35 to 93 s each on 16 vCPUs (AMD EPYC).", "RPBE single point on a slab in our DFT code, with a search for lower electronic states, 2 runs (64 to 73 atoms): 31 to 59 s each on 16 vCPUs (AMD EPYC).", "searches for saddles and their ends with a learned potential, and not DFT (73 atoms): 15 s on one shared H100.", "rev-vdW-DF2 force constants of an adsorbate by finite differences in our DFT code, 2 runs (73 atoms): 441 to 651 s each on 16 vCPUs (AMD EPYC)."]}